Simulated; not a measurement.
{"formula": "CaRhPt2B", "space_group": "P4/mmm", "property": "plasma frequency and Fermi velocity", "method": {"name": "r²SCAN", "program": "The DFT code and BoltzTraP2 26.3.1", "known_error": "In our tests on 28 metals, its plasma frequencies missed the measured ones by 13% in the median and were mostly too high, most of all in the magnets Fe and FeSn, at 1.7 and 2.6 times the measured."}, "notes": ["BoltzTraP2 interpolated the bands from 612 irreducible k-points. The sums over the Fermi surface are at 300 K, without spin–orbit coupling. The plasma frequency is Drude's, unscreened. All electrons are taken to have one mean free path λ, which isn't calculated. Correlations that make electrons heavier are left out."], "structure": {"cell": {"a": 4.244, "c": 4.199}, "sites": [["Ca", "1a", 0, 0, 0], ["Rh", "1c", 0.5, 0.5, 0], ["Pt", "2e", 0, 0.5, 0.5], ["B", "1d", 0.5, 0.5, 0.5]], "relaxed_in": "r²SCAN", "starting_structure": "a calculated one from the Alexandria database"}, "values": {"plasma_frequency_eV": 2.18, "rms_fermi_velocity_1e5_m_per_s": 5.72, "resistivity_times_mean_free_path_1e-16_ohm_m2": 73.0, "lowest_plasma_frequency_eV": 1.82, "highest_plasma_frequency_eV": 2.77, "resistivity_times_mean_free_path_along_best_axis_1e-16_ohm_m2": 46.9, "resistivity_times_mean_free_path_along_worst_axis_1e-16_ohm_m2": 101}, "ground_state": {"method": "r²SCAN", "program": "dft", "energy_above_hull_meV_per_atom": 90, "magnetic_order": "none"}, "notes_on_the_results": {"notes": ["The plasma frequency is 1.82 eV in the ab plane and 2.77 along c, with a root mean square of 2.18. On their own k-mesh, these sums have 0.084 states per eV and atom at the Fermi level.", "The resistivity times λ is 101 × 10⁻¹⁶ Ω m² in the ab plane and 46.9 along c, with a harmonic mean of 73.0.", "The remaining notes are on the crystal's structure and ground state.", "Spin–orbit coupling takes the ground state's density of states at the Fermi level from 0.09 to 0.07 per eV per atom."]}, "run_times": {"this_property": ["r²SCAN single point with band energies, 4 runs (5 atoms, 588 k-points): from 13 s (bands at 105 k-points) to 19 s (bands at 320 k-points) on 4 vCPUs (Intel Xeon), summing to 63 s.", "r²SCAN single point with band energies (5 atoms, 588 k-points, bands at 612 k-points): 8 s on 16 vCPUs (Intel Xeon).", "BoltzTraP2, band interpolation and Boltzmann transport, 3 runs (5 atoms, 4 bands): from 7 s (105 irreducible k-points) to 7 s (612 irreducible k-points) on 4 vCPUs (AMD EPYC), summing to 21 s.", "Together these used 7.7 vCPU-minutes."]}}